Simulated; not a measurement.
{"material": "amorphous Zr₀.₇Ta₀.₃O₂.₁₅ on SiGe₃", "family": "amorphous insulators on silicon, germanium and other cubic channels", "design": {"channel": "SiGe3", "host": "Zr", "guest": "Ta", "share": 0.3, "nitrogen": 0}, "what": "one periodic stack of amorphous Zr₀.₇Ta₀.₃O₂.₁₅ and SiGe₃(001), with two interfaces", "formula": "Ta12Zr28Ge64O102Si24", "method": "A stack is periodic, with two abrupt interfaces on SiGe₃(001), and has no native oxide, interlayer, hydrogen or fixed charge. The insulator has just enough extra anions to take the electrons of the faces' cut bonds. The channel is an unstrained, ordered cell of eight atoms, and not a random alloy. The insulator was melted and quenched between the faces by the learned potential PET-MAD, with every mass set to 25 u, under restraints that keep the channel whole, its back bonds free of anions, the anions apart and the film unpolarised. Then r²SCAN relaxed it for up to about eight steps at one k-point, with the channel's inner planes held, and lined up the two sides by the potentials at their atoms. The insulator's edges are medians over 6 cells of the glass alone, which PET-MAD quenched and r²SCAN relaxed. They are from PBE0 with 1/ε∞ of exact exchange, in one snapshot of PET-MAD's zero-point and 300 K vibrations. The channel's edges are HSE06's at r²SCAN's lattice, with the valence edge raised as spin–orbit coupling raises r²SCAN's. The code is our DFT code, but for the channel's lattice and spin–orbit shift and the glass's ε∞, which are VASP's.", "check_against_measurements": {"summary": "This method failed its check, against internal photoemission from one group on 12 channels and photoemission from seven groups on silicon. Between channels, a change in the insulator's conduction edge over the channel's valence edge was 0.68 eV off (root mean square), where 0.5 was allowed and predicting no change gives 0.70. A change of insulator was 0.69 eV off for electrons, against 0.64, and 0.87 for holes, against 0.92. Without silica, both were about twice as far off as predicting no change. Against internal photoemission, the conduction edges of insulators other than silica lay 0.5 eV too low on silicon, on average, and 0.5 eV too high on germanium. Barriers for holes were 0.7 eV too high on average, and Al₂O₃'s and HfO₂'s on silicon 0.9 to 2.3 eV too high. Nine of the alloy channels weren't compared, SiGe among them. The channel's gap, which the barrier for electrons subtracts, is unchecked, as are the density, the permittivity and the bonds.", "properties": {}}, "caveats": ["The potential feels no long-range field, and it sets where the ions near the interface end up, and so the interface's dipole. Melting eight pairs again in r²SCAN moved their mean barriers by up to 0.7 eV, and the standard errors leave that out.", "A stack has a gap if r²SCAN gives it over 0.3 eV at its one k-point. The others are averaged in, and the mean is unsound if they are the majority.", "By our own rule, a cell is partly crystallised if its cations' strongest Bragg peak is over half a perfect crystal's. Glassy ones have 0.15 to 0.4 of it, and some lie between.", "The hybrid's gaps of these glasses can miss those of real films by about 2 eV either way. Silica's is 9.9 eV against a measured 8.9 (Afanas'ev and Stesmans, 2000)."], "this_stack": {"electron_barrier_ev": 2.102, "hole_barrier_ev": 2.699, "r2scan_gap_at_one_k_point_ev": 1.125}, "mean_of_all_stacks": {"electron_barrier_ev": 1.738, "hole_barrier_ev": 3.062, "percent_with_a_gap": 90.0}, "partly_crystallised": false, "strongest_bragg_peak_of_the_cations": 0.249, "mean_atom_of_the_channel_faces": {"bonds_to_insulator_anions": 2.0, "bonds_to_insulator_cations": 0.0, "bonds_along_the_face": 0.0, "share_with_under_four_bonds": 0.0}, "largest_force_left_ev_angstrom": 0.144, "quench_ps": 14.1, "structure_from_learned_potential": {"lattice_angstrom": [[11.229, 0.0, 0.0], [0.0, 11.229, 0.0], [0.0, 0.0, 32.167]], "sites_fractional": [["Ge", 0.0033, 0.0302, 0.4343], ["Ge", 0.2282, 0.2293, 0.4347], ["Ge", 0.0481, 0.5276, 0.4407], ["Ge", 0.2464, 0.7622, 0.4262], ["Ge", 0.5318, 0.0136, 0.4361], ["Ge", 0.7464, 0.2419, 0.4312], ["Ge", 0.4756, 0.5353, 0.4407], ["Ge", 0.7064, 0.7254, 0.4388], ["Ge", 0.3765, 0.1199, 0.3943], ["Ge", 0.3694, 0.632, 0.3852], ["Ge", 0.8747, 0.132, 0.3854], ["Ge", 0.8697, 0.6175, 0.4009], ["Si", 0.1329, 0.3822, 0.3921], ["Si", 0.1132, 0.8879, 0.3908], ["Si", 0.6098, 0.3839, 0.399], ["Si", 0.6276, 0.8728, 0.3899], ["Si", 0.2488, 0.9989, 0.3498], ["Si", 0.2505, 0.498, 0.3474], ["Si", 0.7504, 0.9971, 0.3481], ["Si", 0.7455, 0.4954, 0.3539], ["Ge", 0.007, 0.2599, 0.3481], ["Ge", 0.9923, 0.7481, 0.3523], ["Ge", 0.5001, 0.2542, 0.3518], ["Ge", 0.5029, 0.7553, 0.3468], ["Ge", 0.1264, 0.1236, 0.3055], ["Ge", 0.3736, 0.3764, 0.3055], ["Ge", 0.1264, 0.6236, 0.3055], ["Ge", 0.3736, 0.8764, 0.3055], ["Ge", 0.6264, 0.1236, 0.3055], ["Ge", 0.8736, 0.3764, 0.3055], ["Ge", 0.6264, 0.6236, 0.3055], ["Ge", 0.8736, 0.8764, 0.3055], ["Ge", 0.0014, 0.9986, 0.2608], ["Ge", 0.2486, 0.2514, 0.2608], ["Ge", 0.0014, 0.4986, 0.2608], ["Ge", 0.2486, 0.7514, 0.2608], ["Ge", 0.5014, 0.9986, 0.2608], ["Ge", 0.7486, 0.2514, 0.2608], ["Ge", 0.5014, 0.4986, 0.2608], ["Ge", 0.7486, 0.7514, 0.2608], ["Ge", 0.3736, 0.1236, 0.2172], ["Ge", 0.3736, 0.6236, 0.2172], ["Ge", 0.8736, 0.1236, 0.2172], ["Ge", 0.8736, 0.6236, 0.2172], ["Si", 0.1264, 0.3764, 0.2172], ["Si", 0.1264, 0.8764, 0.2172], ["Si", 0.6264, 0.3764, 0.2172], ["Si", 0.6264, 0.8764, 0.2172], ["Si", 0.2486, 0.9986, 0.1745], ["Si", 0.2486, 0.4986, 0.1745], ["Si", 0.7486, 0.9986, 0.1745], ["Si", 0.7486, 0.4986, 0.1745], ["Ge", 0.0014, 0.2514, 0.1745], ["Ge", 0.0014, 0.7514, 0.1745], ["Ge", 0.5014, 0.2514, 0.1745], ["Ge", 0.5014, 0.7514, 0.1745], ["Ge", 0.1264, 0.1236, 0.1309], ["Ge", 0.3736, 0.3764, 0.1309], ["Ge", 0.1264, 0.6236, 0.1309], ["Ge", 0.3736, 0.8764, 0.1309], ["Ge", 0.6264, 0.1236, 0.1309], ["Ge", 0.8736, 0.3764, 0.1309], ["Ge", 0.6264, 0.6236, 0.1309], ["Ge", 0.8736, 0.8764, 0.1309], ["Ge", 0.0027, 0.9954, 0.0848], ["Ge", 0.2509, 0.2509, 0.0859], ["Ge", 0.9922, 0.5099, 0.0879], ["Ge", 0.2508, 0.7516, 0.0861], ["Ge", 0.4905, 0.01, 0.087], ["Ge", 0.7481, 0.2529, 0.0858], ["Ge", 0.5066, 0.4968, 0.0846], ["Ge", 0.7513, 0.751, 0.0843], ["Ge", 0.3712, 0.1326, 0.0368], ["Ge", 0.3743, 0.6194, 0.0435], ["Ge", 0.8682, 0.1183, 0.0438], ["Ge", 0.8783, 0.6282, 0.0366], ["Si", 0.1236, 0.3866, 0.0512], ["Si", 0.1369, 0.8806, 0.0407], ["Si", 0.6389, 0.3849, 0.0389], ["Si", 0.6188, 0.885, 0.0488], ["Si", 0.2715, 0.9823, 0.9942], ["Si", 0.2323, 0.5057, 0.0055], ["Si", 0.7105, 0.0231, 0.0058], ["Si", 0.788, 0.4768, 0.9929], ["Ge", 0.9913, 0.269, 0.0112], ["Ge", 0.0453, 0.7282, 0.9964], ["Ge", 0.5223, 0.2526, 0.9944], ["Ge", 0.4825, 0.7754, 0.0058], ["O", 0.1711, 0.3218, 0.8995], ["Zr", 0.3788, 0.9942, 0.6912], ["Zr", 0.7075, 0.5092, 0.5912], ["O", 0.0597, 0.2163, 0.536], ["O", 0.5145, 0.6246, 0.7179], ["Zr", 0.5529, 0.2802, 0.8789], ["Ta", 0.3765, 0.1844, 0.7913], ["Ta", 0.7227, 0.8952, 0.8283], ["O", 0.775, 0.2775, 0.7784], ["O", 0.6653, 0.1091, 0.4505], ["O", 0.1429, 0.7501, 0.7095], ["O", 0.3485, 0.3596, 0.7812], ["O", 0.2611, 0.5367, 0.9009], ["O", 0.8751, 0.2238, 0.5963], ["O", 0.3686, 0.2112, 0.894], ["Zr", 0.1479, 0.6943, 0.8999], ["O", 0.7435, 0.9348, 0.5598], ["Zr", 0.7149, 0.4332, 0.7954], ["Zr", 0.0206, 0.9489, 0.838], ["O", 0.2694, 0.5304, 0.7403], ["O", 0.9711, 0.0799, 0.7954], ["O", 0.0402, 0.4461, 0.7306], ["Ta", 0.9703, 0.6559, 0.5942], ["O", 0.342, 0.7387, 0.8921], ["Zr", 0.6473, 0.8053, 0.5938], ["Zr", 0.8848, 0.2819, 0.5296], ["O", 0.4339, 0.9534, 0.8975], ["O", 0.6368, 0.2309, 0.6386], ["O", 0.7992, 0.6884, 0.579], ["Zr", 0.0356, 0.5556, 0.8198], ["O", 0.9993, 0.5925, 0.8819], ["O", 0.3497, 0.8443, 0.4554], ["Zr", 0.8879, 0.7626, 0.7446], ["O", 0.1318, 0.8469, 0.8685], ["O", 0.383, 0.1426, 0.6524], ["Zr", 0.6781, 0.3154, 0.6926], ["O", 0.661, 0.8816, 0.8859], ["O", 0.5701, 0.6333, 0.5969], ["O", 0.0612, 0.3374, 0.6447], ["O", 0.0746, 0.5919, 0.6399], ["O", 0.1972, 0.6435, 0.8312], ["Ta", 0.1039, 0.0732, 0.7512], ["Zr", 0.2137, 0.7449, 0.7654], ["Zr", 0.4076, 0.5302, 0.6025], ["O", 0.6253, 0.9683, 0.6268], ["O", 0.6495, 0.1356, 0.8958], ["O", 0.5106, 0.3731, 0.7176], ["O", 0.3472, 0.8518, 0.7428], ["O", 0.749, 0.943, 0.9654], ["O", 0.3082, 0.8865, 0.6511], ["O", 0.5163, 0.2238, 0.8218], ["Zr", 0.8321, 0.4849, 0.8886], ["O", 0.2678, 0.0148, 0.5273], ["O", 0.1494, 0.6564, 0.4545], ["O", 0.3577, 0.3809, 0.6329], ["O", 0.1184, 0.9136, 0.7809], ["O", 0.4319, 0.4275, 0.8723], ["O", 0.2754, 0.7308, 0.5256], ["O", 0.3159, 0.0625, 0.8255], ["Zr", 0.1888, 0.7549, 0.6498], ["O", 0.5928, 0.6291, 0.4599], ["Zr", 0.3831, 0.877, 0.5179], ["O", 0.8571, 0.3169, 0.6797], ["O", 0.5416, 0.4952, 0.7966], ["Ta", 0.4416, 0.4903, 0.7493], ["O", 0.7627, 0.5229, 0.946], ["O", 0.2254, 0.2946, 0.7049], ["O", 0.5801, 0.8378, 0.8074], ["O", 0.5378, 0.9608, 0.488], ["Zr", 0.5108, 0.7825, 0.7533], ["O", 0.3573, 0.5306, 0.4774], ["O", 0.5587, 0.139, 0.5678], ["O", 0.0975, 0.1204, 0.6358], ["O", 0.8465, 0.5276, 0.8232], ["O", 0.0453, 0.7737, 0.9445], ["O", 0.1143, 0.407, 0.8077], ["Zr", 0.4828, 0.2484, 0.6057], ["Zr", 0.383, 0.5967, 0.8498], ["O", 0.6863, 0.3973, 0.8635], ["O", 0.8581, 0.971, 0.8698], ["O", 0.888, 0.3732, 0.9879], ["Zr", 0.2295, 0.2499, 0.6454], ["O", 0.7198, 0.0374, 0.802], ["O", 0.1888, 0.2002, 0.7756], ["O", 0.2917, 0.2238, 0.578], ["O", 0.0387, 0.7977, 0.6125], ["O", 0.0658, 0.6178, 0.5495], ["O", 0.8473, 0.2977, 0.4679], ["O", 0.5395, 0.7457, 0.9549], ["Ta", 0.9505, 0.1883, 0.6478], ["O", 0.3689, 0.8759, 0.9889], ["O", 0.7488, 0.809, 0.4815], ["O", 0.2336, 0.0272, 0.9491], ["O", 0.8666, 0.826, 0.8092], ["O", 0.3183, 0.6442, 0.6356], ["O", 0.8796, 0.6338, 0.7001], ["O", 0.4226, 0.1126, 0.7446], ["Zr", 0.7192, 0.1013, 0.5921], ["O", 0.8753, 0.5172, 0.6197], ["O", 0.12, 0.1248, 0.4551], ["O", 0.501, 0.8363, 0.5599], ["Ta", 0.7624, 0.0298, 0.9142], ["O", 0.0968, 0.0831, 0.8746], ["O", 0.922, 0.345, 0.8899], ["Ta", 0.316, 0.3791, 0.9155], ["O", 0.7223, 0.4724, 0.7348], ["Ta", 0.2171, 0.5778, 0.5142], ["O", 0.2863, 0.2607, 0.4855], ["O", 0.5474, 0.916, 0.7102], ["Zr", 0.7431, 0.9806, 0.4995], ["O", 0.9812, 0.1388, 0.7167], ["Ta", 0.5019, 0.7999, 0.9016], ["Zr", 0.0287, 0.2162, 0.911], ["O", 0.9104, 0.9969, 0.4761], ["Zr", 0.2898, 0.0537, 0.8879], ["O", 0.0909, 0.4661, 0.4889], ["Ta", 0.1816, 0.3831, 0.752], ["O", 0.5, 0.3178, 0.9439], ["O", 0.8775, 0.1301, 0.9327], ["O", 0.2976, 0.4144, 0.9738], ["O", 0.2896, 0.497, 0.5572], ["O", 0.0784, 0.2207, 0.9697], ["Zr", 0.9729, 0.4757, 0.6725], ["O", 0.8505, 0.9287, 0.7257], ["O", 0.0288, 0.6805, 0.7757], ["O", 0.6276, 0.129, 0.986], ["O", 0.7104, 0.731, 0.7469], ["O", 0.389, 0.6679, 0.7886], ["O", 0.67, 0.4745, 0.6554], ["Ta", 0.2172, 0.1735, 0.5301], ["O", 0.7036, 0.7742, 0.6586], ["O", 0.2075, 0.0305, 0.7103], ["Zr", 0.6958, 0.6185, 0.6933], ["O", 0.541, 0.6704, 0.8664], ["O", 0.7926, 0.4214, 0.5462], ["O", 0.6999, 0.1303, 0.7124], ["O", 0.1503, 0.6057, 0.9818], ["O", 0.7747, 0.144, 0.5305], ["Zr", 0.7091, 0.9543, 0.6821], ["O", 0.5477, 0.4066, 0.5838], ["O", 0.8345, 0.057, 0.6472], ["Zr", 0.8236, 0.1205, 0.7579]]}, "structure_after_r2scan": {"lattice_angstrom": [[11.229, 0.0, 0.0], [0.0, 11.229, 0.0], [0.0, 0.0, 32.167]], "sites_fractional": [["Ge", 0.0003, 0.0281, 0.4335], ["Ge", 0.2276, 0.226, 0.4349], ["Ge", 0.0507, 0.525, 0.4389], ["Ge", 0.2455, 0.758, 0.4256], ["Ge", 0.5318, 0.0084, 0.4352], ["Ge", 0.7432, 0.2364, 0.4314], ["Ge", 0.4777, 0.5316, 0.4382], ["Ge", 0.708, 0.7217, 0.4372], ["Ge", 0.3756, 0.1171, 0.3949], ["Ge", 0.3684, 0.6297, 0.3844], ["Ge", 0.8728, 0.1314, 0.3851], ["Ge", 0.8707, 0.615, 0.4006], ["Si", 0.1342, 0.3798, 0.3918], ["Si", 0.1129, 0.8856, 0.3915], ["Si", 0.6095, 0.3798, 0.3994], ["Si", 0.6283, 0.87, 0.3894], ["Si", 0.2478, 0.9973, 0.3497], ["Si", 0.25, 0.4963, 0.3465], ["Si", 0.7498, 0.9959, 0.3475], ["Si", 0.7455, 0.4935, 0.3535], ["Ge", 0.0067, 0.2587, 0.3476], ["Ge", 0.9931, 0.7472, 0.3518], ["Ge", 0.4993, 0.2518, 0.3515], ["Ge", 0.5023, 0.7543, 0.3461], ["Ge", 0.1264, 0.1236, 0.3055], ["Ge", 0.3736, 0.3764, 0.3055], ["Ge", 0.1264, 0.6236, 0.3055], ["Ge", 0.3736, 0.8764, 0.3055], ["Ge", 0.6264, 0.1236, 0.3055], ["Ge", 0.8736, 0.3764, 0.3055], ["Ge", 0.6264, 0.6236, 0.3055], ["Ge", 0.8736, 0.8764, 0.3055], ["Ge", 0.0014, 0.9986, 0.2608], ["Ge", 0.2486, 0.2514, 0.2608], ["Ge", 0.0014, 0.4986, 0.2608], ["Ge", 0.2486, 0.7514, 0.2608], ["Ge", 0.5014, 0.9986, 0.2608], ["Ge", 0.7486, 0.2514, 0.2608], ["Ge", 0.5014, 0.4986, 0.2608], ["Ge", 0.7486, 0.7514, 0.2608], ["Ge", 0.3736, 0.1236, 0.2172], ["Ge", 0.3736, 0.6236, 0.2172], ["Ge", 0.8736, 0.1236, 0.2172], ["Ge", 0.8736, 0.6236, 0.2172], ["Si", 0.1264, 0.3764, 0.2172], ["Si", 0.1264, 0.8764, 0.2172], ["Si", 0.6264, 0.3764, 0.2172], ["Si", 0.6264, 0.8764, 0.2172], ["Si", 0.2486, 0.9986, 0.1745], ["Si", 0.2486, 0.4986, 0.1745], ["Si", 0.7486, 0.9986, 0.1745], ["Si", 0.7486, 0.4986, 0.1745], ["Ge", 0.0014, 0.2514, 0.1745], ["Ge", 0.0014, 0.7514, 0.1745], ["Ge", 0.5014, 0.2514, 0.1745], ["Ge", 0.5014, 0.7514, 0.1745], ["Ge", 0.1264, 0.1236, 0.1309], ["Ge", 0.3736, 0.3764, 0.1309], ["Ge", 0.1264, 0.6236, 0.1309], ["Ge", 0.3736, 0.8764, 0.1309], ["Ge", 0.6264, 0.1236, 0.1309], ["Ge", 0.8736, 0.3764, 0.1309], ["Ge", 0.6264, 0.6236, 0.1309], ["Ge", 0.8736, 0.8764, 0.1309], ["Ge", 0.0029, 0.9932, 0.0852], ["Ge", 0.2509, 0.2504, 0.0865], ["Ge", 0.9923, 0.5091, 0.0881], ["Ge", 0.2513, 0.7495, 0.0862], ["Ge", 0.4896, 0.0094, 0.0876], ["Ge", 0.7492, 0.2511, 0.0861], ["Ge", 0.5065, 0.4966, 0.0851], ["Ge", 0.7523, 0.7494, 0.0848], ["Ge", 0.3693, 0.1308, 0.0371], ["Ge", 0.3724, 0.6151, 0.0426], ["Ge", 0.8677, 0.1135, 0.0435], ["Ge", 0.8769, 0.6246, 0.0357], ["Si", 0.1222, 0.384, 0.0513], ["Si", 0.1355, 0.8758, 0.0404], ["Si", 0.6387, 0.3832, 0.0395], ["Si", 0.6163, 0.8805, 0.0498], ["Si", 0.2716, 0.9783, 0.9958], ["Si", 0.2331, 0.4965, 0.0044], ["Si", 0.7082, 0.017, 0.007], ["Si", 0.7869, 0.4708, 0.9929], ["Ge", 0.9893, 0.2659, 0.0125], ["Ge", 0.0465, 0.721, 0.9965], ["Ge", 0.5252, 0.2472, 0.9974], ["Ge", 0.4804, 0.7725, 0.0067], ["O", 0.2046, 0.2505, 0.9008], ["Zr", 0.3805, 0.9705, 0.6913], ["Zr", 0.7088, 0.4868, 0.5917], ["O", 0.0613, 0.2012, 0.5365], ["O", 0.5171, 0.5999, 0.7172], ["Zr", 0.5674, 0.258, 0.8778], ["Ta", 0.3853, 0.1666, 0.7912], ["Ta", 0.7203, 0.8721, 0.8294], ["O", 0.7767, 0.2539, 0.7752], ["O", 0.6639, 0.1024, 0.4503], ["O", 0.1504, 0.7224, 0.7098], ["O", 0.3515, 0.3393, 0.7828], ["O", 0.2566, 0.493, 0.8991], ["O", 0.8768, 0.2019, 0.5969], ["O", 0.4077, 0.1854, 0.898], ["Zr", 0.1472, 0.6615, 0.9044], ["O", 0.7447, 0.9171, 0.559], ["Zr", 0.7223, 0.4098, 0.7954], ["Zr", 0.0229, 0.9189, 0.8386], ["O", 0.2743, 0.505, 0.7402], ["O", 0.9728, 0.0508, 0.795], ["O", 0.0448, 0.4227, 0.7298], ["Ta", 0.9726, 0.6347, 0.5939], ["O", 0.3362, 0.7027, 0.8962], ["Zr", 0.6509, 0.784, 0.5922], ["Zr", 0.8858, 0.2618, 0.5299], ["O", 0.415, 0.9263, 0.8958], ["O", 0.6386, 0.2081, 0.64], ["O", 0.8022, 0.6686, 0.5783], ["Zr", 0.0429, 0.5316, 0.8204], ["O", 0.0056, 0.5576, 0.8838], ["O", 0.353, 0.8348, 0.4547], ["Zr", 0.8878, 0.7372, 0.7463], ["O", 0.1107, 0.7932, 0.8659], ["O", 0.3829, 0.1191, 0.6526], ["Zr", 0.6829, 0.2914, 0.6945], ["O", 0.6538, 0.8664, 0.887], ["O", 0.5722, 0.6117, 0.5965], ["O", 0.0629, 0.3146, 0.6449], ["O", 0.0776, 0.5684, 0.6394], ["O", 0.2073, 0.6098, 0.8299], ["Ta", 0.108, 0.049, 0.7518], ["Zr", 0.2178, 0.7198, 0.766], ["Zr", 0.4103, 0.5079, 0.6016], ["O", 0.6284, 0.944, 0.6268], ["O", 0.6726, 0.1229, 0.8973], ["O", 0.5149, 0.3483, 0.7191], ["O", 0.3502, 0.8274, 0.7434], ["O", 0.7414, 0.929, 0.9679], ["O", 0.3117, 0.8615, 0.6514], ["O", 0.5289, 0.2067, 0.8204], ["Zr", 0.8436, 0.458, 0.8901], ["O", 0.2685, 0.0002, 0.5254], ["O", 0.1497, 0.6522, 0.454], ["O", 0.3589, 0.3591, 0.6324], ["O", 0.1261, 0.8902, 0.7821], ["O", 0.4435, 0.4047, 0.8744], ["O", 0.2773, 0.7179, 0.5246], ["O", 0.3217, 0.0558, 0.828], ["Zr", 0.1915, 0.7302, 0.65], ["O", 0.5909, 0.629, 0.4575], ["Zr", 0.386, 0.8633, 0.5168], ["O", 0.8606, 0.294, 0.6801], ["O", 0.5487, 0.4713, 0.7973], ["Ta", 0.4473, 0.4689, 0.7502], ["O", 0.765, 0.5105, 0.9449], ["O", 0.2291, 0.2723, 0.7044], ["O", 0.5782, 0.8182, 0.8073], ["O", 0.5382, 0.9523, 0.4869], ["Zr", 0.5135, 0.7584, 0.7533], ["O", 0.3606, 0.5217, 0.4757], ["O", 0.5589, 0.1154, 0.5694], ["O", 0.0988, 0.0975, 0.6357], ["O", 0.8561, 0.5009, 0.8238], ["O", 0.0412, 0.759, 0.9439], ["O", 0.1122, 0.3796, 0.8069], ["Zr", 0.4849, 0.2256, 0.6074], ["Zr", 0.3837, 0.5682, 0.8506], ["O", 0.6989, 0.3764, 0.8631], ["O", 0.8592, 0.9383, 0.87], ["O", 0.8851, 0.3658, 0.9883], ["Zr", 0.23, 0.2282, 0.6448], ["O", 0.7229, 0.0143, 0.803], ["O", 0.1941, 0.1772, 0.7745], ["O", 0.294, 0.2041, 0.5778], ["O", 0.0401, 0.775, 0.6134], ["O", 0.0699, 0.5991, 0.5495], ["O", 0.8453, 0.2835, 0.4691], ["O", 0.5362, 0.7344, 0.9561], ["Ta", 0.9518, 0.1644, 0.6481], ["O", 0.3708, 0.8747, 0.9881], ["O", 0.7519, 0.7982, 0.4813], ["O", 0.2304, 0.0258, 0.951], ["O", 0.8591, 0.795, 0.8098], ["O", 0.3216, 0.6206, 0.6354], ["O", 0.882, 0.6112, 0.7008], ["O", 0.4272, 0.0887, 0.7452], ["Zr", 0.7208, 0.0797, 0.5928], ["O", 0.8756, 0.4993, 0.6208], ["O", 0.117, 0.1228, 0.4543], ["O", 0.5069, 0.8167, 0.5575], ["Ta", 0.7689, 0.0018, 0.9152], ["O", 0.1012, 0.0451, 0.8751], ["O", 0.9328, 0.314, 0.893], ["Ta", 0.3323, 0.3498, 0.918], ["O", 0.7271, 0.4509, 0.735], ["Ta", 0.2221, 0.5645, 0.5127], ["O", 0.2879, 0.25, 0.486], ["O", 0.5489, 0.891, 0.7096], ["Zr", 0.7406, 0.969, 0.4988], ["O", 0.9844, 0.1137, 0.717], ["Ta", 0.4929, 0.7804, 0.9024], ["Zr", 0.0363, 0.1847, 0.9135], ["O", 0.9068, 0.9928, 0.475], ["Zr", 0.2905, 0.0542, 0.8902], ["O", 0.0958, 0.4579, 0.4861], ["Ta", 0.1848, 0.3593, 0.7518], ["O", 0.503, 0.3155, 0.9473], ["O", 0.8969, 0.0853, 0.9347], ["O", 0.2954, 0.3987, 0.9743], ["O", 0.2939, 0.481, 0.5554], ["O", 0.0776, 0.2205, 0.9709], ["Zr", 0.9755, 0.4539, 0.6725], ["O", 0.8519, 0.9024, 0.7263], ["O", 0.0326, 0.6584, 0.7767], ["O", 0.6276, 0.1236, 0.9872], ["O", 0.7091, 0.7066, 0.7465], ["O", 0.3957, 0.6402, 0.7883], ["O", 0.671, 0.4497, 0.6561], ["Ta", 0.2187, 0.1588, 0.5295], ["O", 0.7069, 0.7495, 0.6578], ["O", 0.2099, 0.0051, 0.7106], ["Zr", 0.6981, 0.5954, 0.6928], ["O", 0.5354, 0.6554, 0.8662], ["O", 0.797, 0.4028, 0.5471], ["O", 0.7035, 0.1036, 0.7121], ["O", 0.1542, 0.5963, 0.9786], ["O", 0.7718, 0.1281, 0.5316], ["Zr", 0.7112, 0.9287, 0.6819], ["O", 0.5502, 0.3841, 0.5843], ["O", 0.8376, 0.0324, 0.6474], ["Zr", 0.8266, 0.0935, 0.758]]}, "definitions": "The barrier for holes is the channel's valence edge less the insulator's, and that for electrons is the insulator's conduction edge less the channel's. By our own rule, the glass's valence edge passes over one filled level for every 20 anions, which in oxides usually puts it 0.2 to 0.7 eV under the highest, and with nitrogen can put it further. Its conduction edge passes over up to as many empty levels that are spread over fewer than ten atoms.", "run_times": ["r²SCAN and HSE06 on the channel's crystal in our DFT code (8 atoms): 227 s on 16 vCPUs (AMD EPYC).", "melt, quench and vibrations of the glass with PET-MAD, 6 runs (104 atoms): 2,234 to 3,612 s each on 4 vCPUs (AMD EPYC).", "r²SCAN relaxation of the glass in our DFT code, 6 runs (104 atoms): 154 to 640 s each on 16 vCPUs (AMD EPYC, Intel Xeon).", "levels of the glass in our DFT code, once with HSE06 and twice with dielectric-dependent PBE0, 6 runs (104 atoms): 223 to 588 s each on 16 vCPUs (AMD EPYC, Intel Xeon).", "melt and quench of the insulator on the channel with PET-MAD, 10 runs (230 atoms): 1,165 to 2,558 s each on 16 vCPUs (AMD EPYC).", "r²SCAN relaxation of the stack in our DFT code, 10 runs (230 atoms): 184 to 433 s each on 16 vCPUs (AMD EPYC)."]}